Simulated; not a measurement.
{"material": "P4/nmm PaAs₂(001) on Imm2 Cu₂GeTe₃(010)", "family": "joints between two conductors", "design": {"substrate": "Cu2GeTe3", "film": "PaAs2", "fit": 1}, "method": "One abrupt interface between two stoichiometric slabs in vacuum, at 0 K, with the film strained to the substrate. Indices are on the axes of each space group's standard setting. Each crystal was relaxed beforehand in r²SCAN+rVV10 in VASP. The learned potential PET-MAD ranked its faces and endings, and with D3 chose the arrangement, and but for magnetic metals and some other magnets set the film's thinning and inner displacements and each slab's far face, which DFT holds as they are. r²SCAN+rVV10 in our DFT code (PAW, 480 eV, dipole correction) relaxed up to 6 Å on each side of the interface, and the same atoms of each slab alone, for up to three pairs of endings. The values are those of the pair with the highest work of separation less the cost of its two cuts, which is the potential's less what the bare slabs gain in DFT.", "check_against_measurements": {"summary": "The works were compared with published values for 30 pairs. The 6 pairs of solid elements, whose values rest on estimated surface energies, were 0.27 J/m² off (root mean square), but the 24 of a metal on a carbide, nitride or boride, mostly measured as liquid drops and then raised by 28% (the median by which the solid metals' calculated surface energies exceed their liquids' measured surface tensions), were 1.3 J/m² too high on average, and their differences hardly beat predicting none (1.15 against 1.26 J/m²). The work functions of 41 faces, nearly all of elements, were 0.31 eV off, and 0.11 eV too low on average. Works between other compounds, and the distance, are unchecked. About a fifth of the library was added after this comparison: most of its magnets, ordered alloys and semimetals, every crystal of over 24 atoms, and those with Pr, Nd or a noble gas.", "properties": {"work of separation": {"bar": "missed, with an error in a change of 1.18 J/m², against a bar of 0.45 and 1.44 for predicting no change", "least_change_taken_as_resolved": "1.45 J/m²"}, "contact potential": {"bar": "missed, with an error in a change of 0.41 eV, against a bar of 0.30 and 0.82 for predicting no change", "least_change_taken_as_resolved": "0.45 eV"}}}, "warnings": ["Nothing tests how far the two crystals would react in time, or whether this interface could be grown. Other faces, endings or oxygen contents can give very different values."], "caution": "Some of these results are doubtful; see the notes after them.", "substrate": {"formula": "Cu2GeTe3", "space_group": "Imm2", "lattice_lengths_A": [4.28, 12.592, 5.886], "face": "(010)", "cells_in_the_ending": 1, "outer_planes_before_relaxing": "CuTe, GeTe at 2.2 Å", "on_the_relaxed_bare_face": "each element's outermost atom lies at a depth of 0.0 Å for Te, 0.7 Å for Cu and 2.2 Å for Ge", "bare_work_function_eV": 4.64}, "film": {"formula": "PaAs2", "space_group": "P4/nmm", "lattice_lengths_A": [3.998, 3.998, 8.139], "face": "(001)", "cells_in_the_ending": 1, "outer_planes_before_relaxing": "As, Pa at 0.7 Å, As₂ at 2.9 Å", "on_the_relaxed_bare_face": "each element's outermost atom lies at a depth of 0.0 Å for As and 0.8 Å for Pa", "note": "The lattice lengths are the unstrained crystal's, and the bare levels the strained film's.", "bare_work_function_eV": 4.67}, "fit": "6 cells of PaAs₂(001) on 4 of Cu₂GeTe₃(010), with [110] along [001], in 100.8 Å² and 120 atoms; the film is strained by +4.1% and +0.9% in the plane and −1.7% along its normal", "values": {"work_of_separation_J_per_m2": 0.65, "shortest_distance_across_A": 2.37, "contact_potential_eV": 0.03}, "standard_errors": {}, "definitions": {"work_of_separation_J_per_m2": "The energy to part the interface into two relaxed slabs, with the film still strained.", "shortest_distance_across_A": "The shortest distance between an atom of the substrate and one of the film.", "contact_potential_eV": "The film's work function less the substrate's, on the bare faces that join."}, "search": ["the learned potential PET-MAD, with D3's dispersion, relaxed 32 placings, and has a work of separation of 0.77 J/m² for this one", "Cu₂GeTe₃ ends, before relaxing and in one cell of its face, in CuTe, GeTe at 2.2 Å", "PaAs₂ ends, before relaxing and in one cell of its face, in As, Pa at 0.7 Å, As₂ at 2.9 Å"], "other_endings": [], "bonding": "shortest distance across 2.37 Å (As–Cu, the film's atom first); contacts within 1.17 times their covalent radii and 0.7 Å of both atoms' shortest: As–Cu 5.0 per nm² at 2.37–2.70 Å, As–Te 2.0 per nm² at 2.58–2.83 Å, Pa–Cu 1.0 per nm² at 3.09 Å, Pa–Te 4.0 per nm² at 3.21–3.41 Å", "structure": {"cell_A": [[0.0, 5.886, 0.0], [-17.119, 0.0, 0.0], [0.0, 0.0, 40.32]], "symbols": "Te Cu Ge Te Cu Te Te Cu Ge Te Cu Te Te Cu Ge Te Cu Te Te Cu Ge Te Cu Te Te Cu Ge Te Cu Te Te Cu Ge Te Cu Te Te Cu Ge Te Cu Te Te Cu Ge Te Cu Te As Pa As As Pa As As Pa As As Pa As As Pa As As Pa As As Pa As As Pa As As Pa As As Pa As As Pa As As Pa As As Pa As As Pa As As Pa As As Pa As As Pa As As Pa As As Pa As As Pa As As Pa As As Pa As As Pa As As Pa As", "substrate_atoms": 48, "positions_from_the_learned_potential_A": [[-10.71, 4.37, 6.79], [-12.84, 5.49, 7.47], [-10.7, 3.13, 9.04], [-12.84, 1.5, 9.09], [-12.84, 0.02, 11.17], [-10.7, 4.54, 11.25], [-12.83, 1.6, 13.19], [-10.73, 3.05, 13.4], [-12.87, 0.04, 15.29], [-10.62, 4.35, 15.65], [-10.56, 2.47, 17.61], [-8.18, 1.64, 17.27], [-6.43, 4.37, 6.79], [-8.56, 5.49, 7.47], [-6.42, 3.13, 9.04], [-8.56, 1.5, 9.09], [-8.56, 0.02, 11.17], [-6.42, 4.54, 11.25], [-8.63, 1.6, 13.15], [-6.42, 2.83, 13.14], [-8.47, 0.05, 15.21], [-6.34, 4.42, 15.17], [-6.7, 3.74, 17.59], [-4.26, 2.84, 17.78], [-2.15, 4.37, 6.79], [-4.28, 5.49, 7.47], [-2.14, 3.13, 9.04], [-4.28, 1.5, 9.09], [-4.28, 0.02, 11.17], [-2.14, 4.54, 11.25], [-4.27, 1.5, 13.24], [-2.16, 2.88, 13.17], [-4.29, 0.32, 15.62], [-2.19, 4.42, 15.24], [-1.77, 3.6, 17.63], [-0.02, 1.74, 17.49], [-14.99, 4.37, 6.79], [-0.0, 5.49, 7.47], [-14.98, 3.13, 9.04], [-0.0, 1.5, 9.09], [-17.12, 0.02, 11.17], [-14.98, 4.54, 11.25], [-17.09, 1.62, 13.14], [-14.95, 3.0, 13.32], [-0.18, 0.23, 15.3], [-15.13, 4.47, 15.47], [-14.4, 3.85, 17.86], [-12.96, 1.78, 17.25], [-1.65, 1.65, 33.53], [-15.92, 1.65, 32.8], [-0.22, 0.16, 30.63], [-0.22, 3.12, 30.63], [-1.64, 1.65, 28.41], [-15.91, 1.65, 27.76], [-1.64, 1.65, 25.5], [-15.91, 1.64, 24.85], [-0.27, 0.19, 22.65], [-0.26, 3.08, 22.63], [-1.58, 1.63, 20.36], [-15.85, 1.73, 20.02], [-7.36, 1.65, 33.53], [-4.5, 1.65, 32.8], [-5.93, 0.16, 30.63], [-5.93, 3.12, 30.63], [-7.35, 1.65, 28.41], [-4.49, 1.65, 27.76], [-7.35, 1.65, 25.5], [-4.5, 1.64, 24.85], [-5.92, 0.15, 22.62], [-5.99, 3.04, 22.63], [-7.39, 1.57, 20.39], [-4.49, 1.44, 19.97], [-4.5, 4.59, 33.53], [-1.65, 4.59, 32.8], [-3.08, 3.1, 30.63], [-3.08, 0.17, 30.63], [-4.49, 4.59, 28.41], [-1.64, 4.59, 27.76], [-4.5, 4.59, 25.5], [-1.64, 4.59, 24.85], [-2.99, 3.05, 22.64], [-3.05, 0.14, 22.62], [-4.48, 4.41, 20.48], [-1.57, 4.61, 19.76], [-13.06, 1.65, 33.53], [-10.21, 1.65, 32.8], [-11.63, 0.16, 30.63], [-11.64, 3.12, 30.63], [-13.05, 1.65, 28.41], [-10.2, 1.65, 27.76], [-13.06, 1.65, 25.5], [-10.2, 1.64, 24.85], [-11.65, 0.18, 22.63], [-11.61, 3.14, 22.63], [-13.02, 1.71, 20.38], [-10.23, 1.74, 19.89], [-10.21, 4.59, 33.53], [-7.36, 4.59, 32.8], [-8.78, 3.1, 30.63], [-8.78, 0.17, 30.63], [-10.2, 4.59, 28.41], [-7.35, 4.59, 27.76], [-10.2, 4.59, 25.5], [-7.35, 4.59, 24.85], [-8.78, 3.11, 22.62], [-8.8, 0.15, 22.63], [-10.23, 4.6, 20.46], [-7.37, 4.52, 19.71], [-15.92, 4.59, 33.53], [-13.06, 4.59, 32.8], [-14.49, 3.1, 30.63], [-14.49, 0.17, 30.63], [-15.91, 4.59, 28.41], [-13.05, 4.59, 27.76], [-15.91, 4.59, 25.5], [-13.06, 4.59, 24.85], [-14.49, 3.11, 22.65], [-14.43, 0.21, 22.64], [-15.88, 4.63, 20.53], [-13.09, 4.64, 19.67]], "relaxed_positions_A": [[-10.71, 4.37, 6.79], [-12.84, 5.49, 7.47], [-10.7, 3.13, 9.04], [-12.84, 1.5, 9.09], [-12.84, 0.02, 11.17], [-10.7, 4.54, 11.25], [-12.84, 1.58, 13.18], [-10.72, 3.01, 13.36], [-12.89, 0.02, 15.29], [-10.63, 4.33, 15.59], [-10.5, 2.64, 17.62], [-8.17, 1.67, 17.26], [-6.43, 4.37, 6.79], [-8.56, 5.49, 7.47], [-6.42, 3.13, 9.04], [-8.56, 1.5, 9.09], [-8.56, 0.02, 11.17], [-6.42, 4.54, 11.25], [-8.59, 1.6, 13.13], [-6.39, 2.86, 13.16], [-8.44, 0.07, 15.22], [-6.31, 4.4, 15.22], [-6.57, 3.67, 17.69], [-4.12, 2.79, 17.77], [-2.15, 4.37, 6.79], [-4.28, 5.49, 7.47], [-2.14, 3.13, 9.04], [-4.28, 1.5, 9.09], [-4.28, 0.02, 11.17], [-2.14, 4.54, 11.25], [-4.26, 1.5, 13.23], [-2.15, 2.88, 13.17], [-4.26, 0.33, 15.63], [-2.17, 4.39, 15.24], [-1.64, 3.57, 17.64], [0.07, 1.69, 17.42], [-14.99, 4.37, 6.79], [-0.0, 5.49, 7.47], [-14.98, 3.13, 9.04], [-0.0, 1.5, 9.09], [-17.12, 0.02, 11.17], [-14.98, 4.54, 11.25], [-17.07, 1.62, 13.09], [-14.96, 3.01, 13.35], [-0.13, 0.19, 15.24], [-15.1, 4.38, 15.56], [-14.64, 3.38, 18.09], [-12.85, 1.77, 17.22], [-1.67, 1.75, 33.55], [-15.94, 1.74, 32.83], [-0.24, 0.26, 30.66], [-0.24, 3.21, 30.66], [-1.66, 1.74, 28.43], [-15.93, 1.75, 27.78], [-1.66, 1.74, 25.53], [-15.93, 1.74, 24.88], [-0.29, 0.32, 22.66], [-0.28, 3.19, 22.66], [-1.64, 1.74, 20.37], [-15.86, 1.87, 19.98], [-7.38, 1.75, 33.55], [-4.52, 1.74, 32.83], [-5.95, 0.26, 30.66], [-5.95, 3.21, 30.66], [-7.37, 1.74, 28.43], [-4.51, 1.75, 27.78], [-7.37, 1.74, 25.53], [-4.52, 1.74, 24.88], [-5.91, 0.26, 22.64], [-5.99, 3.15, 22.65], [-7.44, 1.69, 20.44], [-4.54, 1.54, 19.98], [-4.53, 4.69, 33.55], [-1.67, 4.69, 32.83], [-3.1, 3.2, 30.66], [-3.1, 0.27, 30.66], [-4.51, 4.69, 28.43], [-1.66, 4.69, 27.78], [-4.52, 4.69, 25.53], [-1.66, 4.68, 24.88], [-3.03, 3.17, 22.65], [-3.08, 0.26, 22.64], [-4.53, 4.51, 20.48], [-1.62, 4.73, 19.74], [-13.08, 1.75, 33.55], [-10.23, 1.74, 32.83], [-11.66, 0.26, 30.66], [-11.66, 3.21, 30.66], [-13.07, 1.74, 28.43], [-10.22, 1.75, 27.78], [-13.08, 1.74, 25.53], [-10.22, 1.74, 24.88], [-11.66, 0.28, 22.66], [-11.65, 3.21, 22.67], [-13.06, 1.77, 20.42], [-10.26, 1.8, 19.89], [-10.23, 4.69, 33.55], [-7.38, 4.69, 32.83], [-8.8, 3.2, 30.66], [-8.8, 0.27, 30.66], [-10.22, 4.69, 28.43], [-7.37, 4.69, 27.78], [-10.22, 4.69, 25.53], [-7.37, 4.68, 24.88], [-8.81, 3.2, 22.66], [-8.82, 0.24, 22.65], [-10.27, 4.63, 20.51], [-7.38, 4.61, 19.71], [-15.94, 4.69, 33.55], [-13.08, 4.69, 32.83], [-14.51, 3.2, 30.66], [-14.51, 0.27, 30.66], [-15.93, 4.69, 28.43], [-13.07, 4.69, 27.78], [-15.93, 4.69, 25.53], [-13.08, 4.68, 24.88], [-14.49, 3.21, 22.68], [-14.45, 0.32, 22.67], [-15.92, 4.71, 20.58], [-13.15, 4.68, 19.65]], "largest_force_eV_per_A": 0.066}, "notes_on_the_results": {"warnings": ["The joined cell has rearranged, moving an atom of Te in Cu₂GeTe₃ by 1.2 Å, and another search could end elsewhere."]}, "run_times": ["structure search with the learned potential PET-MAD and D3 (120 atoms): 185 s on 16 vCPUs (Intel Xeon).", "r²SCAN+rVV10 relaxation of a slab in our DFT code, 3 runs (72 to 120 atoms): 1,427 to 9,009 s each on 16 vCPUs (AMD EPYC).", "r²SCAN+rVV10 single point of a slab in our DFT code, 2 runs (72 to 120 atoms): 1,243 to 3,240 s each on 16 vCPUs (AMD EPYC, Intel Xeon).", "r²SCAN+rVV10 relaxation of a slab in our DFT code (48 atoms): 405 s on 16 vCPUs (Intel Xeon).", "r²SCAN+rVV10 single point of a slab in our DFT code (48 atoms): 61 s on 16 vCPUs (AMD EPYC)."]}